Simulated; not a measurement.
{"formula": "ZrFe4Ag", "space_group": "F-43m", "property": "electric field gradients and quadrupole couplings", "method": {"name": "r²SCAN", "program": "dft", "known_error": "In our tests on 74 crystals, none a known magnet or with a U, 83 quadrupole couplings lay typically 10% from the measured ones, but small ones can be far off, and in four salts with nearly degenerate d orbitals Fe's Mössbauer splittings were mostly 1.6 to 3 times too large."}, "notes": ["The gradients are for atoms at rest. Vzz is the tensor's principal value of largest size.", "The gradients are those of the magnetic state, whose order, uneven filling of the orbitals or slight distortion can give a site a gradient or an asymmetry that the structure's symmetry forbids. Where it makes a site's atoms differ, the largest is given.", "The remaining notes are on the crystal's structure and ground state.", "r²SCAN puts the magnetic metals Cr, Fe and Co too low in energy beside many of their compounds, so one that has been made can seem unstable, most of all where that element is among its competing phases.", "r²SCAN can give a metal moments that are too large, or that the real one lacks, and can choose the wrong order."], "structure": {"cell": {"a": 7.001}, "sites": [["Zr", "4a", 0, 0, 0], ["Fe", "16e", 0.6262, 0.6262, 0.6262], ["Ag", "4c", 0.25, 0.25, 0.25]], "relaxed_in": "r²SCAN", "starting_structure": "a calculated one from the Alexandria database"}, "values": {"sites": {"Zr": {"Vzz_1e21_V_per_m2": 0.0}, "Fe": {"Vzz_1e21_V_per_m2": -6.88, "asymmetry": 0.0, "Vzz_axis": "along ⟨111⟩"}, "Ag": {"Vzz_1e21_V_per_m2": 0.0}}}, "ground_state": {"method": "r²SCAN", "program": "dft", "energy_above_hull_meV_per_atom": 108, "magnetic_order": "ferrimagnetic"}, "notes_on_the_results": {"notes": ["Among the atoms of Fe, Vzz lies along 4 different directions.", "By Löwdin's projections, Fe's d orbitals hold 6.77 electrons, and dxy + dx²−y² − (dxz + dyz)/2 − dz² is −0.07, with z along the axis of Vzz. These counts move charge from anions to cations, so they compare only between sites with like neighbours, and to about 0.03 electron. A positive imbalance makes Vzz more positive, but uneven p orbitals, which aren't counted, often outweigh it."]}, "run_times": {"this_property": ["r²SCAN single point with electric field gradients (6 atoms, 17×17×17 k-mesh, spin-polarised): 44 s on 16 vCPUs (AMD EPYC).", "r²SCAN single point with electric field gradients (6 atoms, 13×13×13 k-mesh, spin-polarised): 89 s on 4 vCPUs (Intel Xeon).", "r²SCAN single point (6 atoms, 1,024 k-points, spin-polarised): 52 s on 4 vCPUs (Intel Xeon).", "Together these used 21 vCPU-minutes."]}}